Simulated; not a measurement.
{"material": "amorphous SiO₂/largely crystalline HfO₂ with an oxide layer of 75% Y and 25% Ti", "family": "dipole layers between amorphous silica and largely crystalline hafnia", "design": {"dopant": "Ti", "codopant": "Y", "share": 75}, "added_cations_1e14_per_cm2": {"Ti": 1.81, "Y": 5.44}, "method": "Learned potentials made this structure. NEP89 quenched the two films, and PET-MAD relaxed them, and then, with every mass set to 25 u, melted the middle of the stack at 5000 K, held it at 3200 K for 4.5 ps, cooled it to 1400 K in 9 ps and then to 100 K, and relaxed it. r²SCAN at 500 eV (PAW, Γ point, dipole correction) then relaxed it for up to 12 steps, towards 0.12 eV/Å. Atoms tagged 0 stayed where the potentials put them, and those tagged 2 moved as one body. The undoped stacks' and crystalline oxides' values were calculated beforehand in the DFT code, with the same PAW files. A threshold shift is the vacuum step of a blank, which is the same stack with a layer of HfO₂, less this stack's.", "check_against_measurements": "This method missed its check: for six elements, differences between mean shifts were 0.32 V off, where 0.25 was allowed and predicting no change gives 0.44. That supports a large change's direction, and not its size. The other quantities are unchecked. Measured with Ti alone, in other stacks: about +0.25 V for 1 nm of its oxide (Maeng et al., Applied Physics Letters 96, 082905, 2010). Measured with Y alone, in other stacks: −0.14 V for 0.1 nm of its oxide, and −0.22 V for 0.7 nm (Zheng et al., IEEE Transactions on Electron Devices, 2022).", "limits": "There is no silicon channel, gate metal or fixed charge, and the layer was put at the interface by hand. The potentials have no explicit long-range electrostatics. PET-MAD's energies favour large dipoles more than r²SCAN's do, so it probably exaggerates differences between layers. The slab's free faces can set its gap. The melt's height is fixed by an assumed volume for each oxide, which the added thickness mostly repeats.", "note": "This is one small glass. Its step scatters from glass to glass by 0.6 to 1.2 V, depending on the layer, so only the mean of many is a prediction. A state's shares are as the DFT code divides it among the atoms, and another division would give other shares.", "zero_of_the_shifts": "The blank only adds HfO₂ to HfO₂, which should shift nothing, yet its vacuum step lies 0.26 ± 0.05 V from that of the stack with no layer, for an unknown cause. So the zero of these shifts is unsure by about that much, and those from the blank were mostly more negative than the measured ones. This layer's mean shift is negative from the blank and positive from the stack with no layer, so the calculation doesn't show which way it moves a threshold.", "threshold_shift_of_all_cells_V": {"mean": -0.217, "standard_error": 0.07, "cells": 128, "mean_from_the_stack_with_no_layer": 0.047}, "r2SCAN": {"vacuum_step_hafnia_less_silica_eV": -0.695, "slab_gap_eV": 3.739, "highest_filled_state_shares": {"O": 0.93, "Si": 0.01, "Hf": 0.01, "Y": 0.05, "Ti": 0.0}, "lowest_empty_state_shares": {"O": 0.21, "Si": 0.0, "Hf": 0.04, "Y": 0.02, "Ti": 0.73}, "threshold_shift_V": -1.304, "largest_force_left_eV_per_angstrom": 0.103, "dopants": {"Ti": {"effective_coordination_number": 3.7, "oxygen_bond_angstrom": 1.829, "share_of_its_oxygens_on_Si": 0.25, "share_of_its_oxygens_on_Hf": 0.62}, "Y": {"effective_coordination_number": 5.02, "oxygen_bond_angstrom": 2.265, "share_of_its_oxygens_on_Si": 0.48, "share_of_its_oxygens_on_Hf": 0.56}}, "Si_O_Si_bridges": 41, "oxygens_on_one_Si": 14, "O_O_bonds": 0}, "HSE06_on_that_structure": {"vacuum_step_hafnia_less_silica_eV": -0.8, "slab_gap_eV": 5.072}, "structure_from_the_learned_potentials": {"cell_angstrom": [10.5, 10.5, 29.0], "elements": "O O O O Si O O Si O O O Si O O Si O O Si O O O O O O O O O O Si O Si O Si O O Si O Si O O O O Si O Si O O Si O O Si Si Si O O Si O O O O O Si Si O Si Si O Si Si Si O O O O O O O O O O O Hf Hf O Hf Hf O O O O O O O O O O O O O Hf O Hf O Hf O O O Hf O O O O Hf O O O O O Hf O Hf O Hf Hf Hf Hf Hf Hf Hf Hf O O O Hf Hf O O Hf O O O Hf O Hf O O Y Y Y Y O O O Y Y O O Ti O O O O O O Ti", "tags": "101111010100111100110011010010011000100010010101010101110000000101001001112111112221212111222121222222121211122211112212112111112122122222221112111111111111111111111", "positions_angstrom": [[4.799, 7.775, 12.546], [8.316, 8.392, 5.389], [4.135, 3.631, 11.755], [1.905, 3.711, 10.298], [3.24, 8.15, 12.786], [9.42, 8.013, 12.062], [6.318, 6.711, 5.21], [3.566, 3.622, 10.283], [1.421, 1.264, 5.464], [6.168, 0.908, 10.26], [6.534, 1.057, 5.889], [5.37, 5.598, 5.902], [3.903, 10.033, 10.061], [4.112, 4.973, 9.49], [7.532, 10.433, 15.544], [0.73, 1.496, 10.087], [9.181, 1.003, 5.53], [1.27, 0.757, 8.761], [6.55, 9.61, 12.062], [8.524, 0.85, 11.515], [0.269, 9.429, 5.665], [5.67, 9.144, 5.697], [5.941, 0.108, 15.634], [3.298, 7.568, 8.934], [2.613, 5.385, 7.505], [7.0, 7.12, 11.308], [7.86, 4.992, 8.066], [8.038, 2.604, 7.247], [6.371, 8.08, 12.502], [3.978, 0.631, 5.665], [2.709, 4.539, 6.121], [9.134, 6.232, 9.969], [2.836, 8.832, 9.871], [3.137, 3.019, 6.418], [5.168, 0.045, 7.962], [8.206, 8.943, 8.289], [1.434, 9.693, 9.41], [0.126, 0.5, 6.047], [1.202, 4.577, 5.528], [2.591, 0.856, 7.834], [4.472, 1.423, 17.912], [9.595, 8.329, 7.71], [6.825, 8.054, 5.971], [3.043, 9.526, 13.577], [2.78, 1.459, 6.333], [4.052, 2.213, 9.499], [8.992, 4.563, 5.726], [8.504, 7.423, 10.844], [10.44, 6.802, 5.736], [6.515, 1.699, 12.844], [10.389, 5.257, 6.209], [3.143, 5.944, 14.79], [3.793, 6.082, 8.345], [10.469, 2.899, 12.194], [9.718, 3.693, 9.806], [6.914, 0.642, 11.696], [3.939, 5.173, 5.233], [8.042, 10.459, 7.723], [7.034, 8.044, 7.6], [0.086, 0.824, 7.66], [4.993, 6.322, 7.302], [9.786, 8.22, 6.095], [7.77, 4.099, 6.716], [8.428, 8.818, 9.886], [9.235, 4.966, 8.936], [4.805, 0.742, 9.424], [6.305, 4.276, 6.058], [5.329, 0.082, 6.339], [0.45, 3.075, 10.699], [7.97, 1.132, 6.612], [10.423, 5.112, 7.844], [2.441, 8.273, 11.335], [7.408, 1.318, 18.751], [9.877, 3.446, 20.235], [5.804, 7.016, 23.736], [10.131, 7.096, 20.029], [9.946, 1.867, 17.98], [4.566, 3.486, 20.2], [7.736, 9.075, 18.925], [4.752, 5.574, 14.856], [8.567, 1.764, 21.974], [1.847, 8.761, 23.362], [4.433, 0.012, 22.263], [6.669, 3.668, 18.815], [9.681, 3.514, 22.263], [3.489, 10.061, 18.308], [5.845, 5.259, 21.78], [4.543, 5.59, 17.954], [9.053, 4.837, 18.111], [4.929, 8.492, 17.895], [8.246, 7.01, 23.788], [2.994, 0.012, 23.787], [3.318, 5.263, 21.975], [4.086, 2.164, 14.899], [0.554, 7.014, 23.734], [4.873, 10.396, 20.0], [5.804, 3.512, 23.738], [0.597, 8.76, 21.777], [2.995, 3.512, 23.79], [1.846, 5.262, 23.362], [8.246, 0.011, 23.786], [7.099, 8.761, 23.363], [0.548, 8.8, 15.328], [1.847, 1.76, 23.362], [2.314, 8.336, 18.73], [0.595, 5.263, 21.776], [1.943, 0.314, 19.415], [0.691, 8.94, 19.736], [4.635, 7.001, 20.24], [3.318, 1.763, 21.974], [8.569, 8.761, 21.973], [8.566, 5.263, 21.972], [5.621, 5.231, 19.623], [9.907, 0.076, 20.031], [6.422, 3.057, 16.133], [0.96, 1.702, 15.167], [8.246, 3.514, 23.79], [5.845, 1.754, 21.78], [1.639, 10.432, 14.719], [0.594, 1.753, 21.778], [8.1, 3.051, 17.419], [9.081, 3.697, 15.632], [7.098, 1.76, 23.364], [6.007, 8.424, 19.672], [9.292, 8.545, 14.214], [1.463, 7.9, 16.885], [5.68, 1.901, 19.567], [0.64, 1.974, 19.57], [4.432, 3.513, 22.266], [8.835, 0.009, 18.083], [2.995, 7.012, 23.788], [5.846, 8.76, 21.78], [0.667, 6.266, 17.632], [9.683, 0.013, 22.261], [7.098, 5.262, 23.364], [3.318, 8.762, 21.973], [0.554, 3.514, 23.732], [4.433, 7.014, 22.263], [5.805, 0.013, 23.736], [0.554, 0.012, 23.734], [7.035, 6.662, 19.351], [0.114, 5.143, 19.305], [6.739, 6.553, 16.603], [9.683, 7.013, 22.261], [8.266, 1.14, 16.361], [2.646, 6.811, 13.493], [0.765, 3.542, 16.218], [7.648, 5.597, 14.845], [10.205, 10.063, 11.268], [8.593, 7.197, 17.714], [9.293, 6.879, 15.331], [7.396, 4.119, 13.341], [7.257, 7.703, 13.811], [5.28, 3.457, 13.486], [8.732, 2.392, 13.482], [0.229, 10.037, 13.247], [1.359, 3.622, 18.595], [4.964, 6.801, 16.804], [2.54, 9.928, 16.567], [10.312, 8.947, 17.924], [2.117, 4.79, 15.134], [8.223, 9.167, 16.322], [3.149, 7.117, 16.01], [8.262, 10.378, 14.113], [5.177, 1.733, 16.149]]}, "structure_after_r2SCAN": {"cell_angstrom": [10.5, 10.5, 29.0], "elements": "O O O O Si O O Si O O O Si O O Si O O Si O O O O O O O O O O Si O Si O Si O O Si O Si O O O O Si O Si O O Si O O Si Si Si O O Si O O O O O Si Si O Si Si O Si Si Si O O O O O O O O O O O Hf Hf O Hf Hf O O O O O O O O O O O O O Hf O Hf O Hf O O O Hf O O O O Hf O O O O O Hf O Hf O Hf Hf Hf Hf Hf Hf Hf Hf O O O Hf Hf O O Hf O O O Hf O Hf O O Y Y Y Y O O O Y Y O O Ti O O O O O O Ti", "tags": "101111010100111100110011010010011000100010010101010101110000000101001001112111112221212111222121222222121211122211112212112111112122122222221112111111111111111111111", "positions_angstrom": [[4.795, 7.638, 12.47], [8.316, 8.392, 5.389], [4.153, 3.598, 11.749], [1.905, 3.705, 10.312], [3.24, 8.044, 12.705], [9.44, 7.963, 12.011], [6.318, 6.711, 5.21], [3.567, 3.62, 10.288], [1.421, 1.264, 5.464], [6.135, 0.881, 10.262], [6.534, 1.057, 5.889], [5.37, 5.598, 5.902], [3.865, 10.037, 10.039], [4.102, 4.976, 9.493], [7.482, 10.212, 15.369], [0.732, 1.494, 10.079], [9.181, 1.003, 5.53], [1.27, 0.757, 8.761], [6.522, 9.5, 11.979], [8.487, 0.787, 11.46], [0.269, 9.429, 5.665], [5.67, 9.144, 5.697], [5.889, -0.184, 15.436], [3.3, 7.582, 8.876], [2.613, 5.385, 7.505], [7.01, 7.044, 11.222], [7.86, 4.992, 8.066], [8.038, 2.604, 7.247], [6.36, 7.971, 12.434], [3.978, 0.631, 5.665], [2.709, 4.539, 6.121], [9.185, 6.245, 9.932], [2.82, 8.823, 9.832], [3.137, 3.019, 6.418], [5.168, 0.045, 7.962], [8.206, 8.943, 8.289], [1.419, 9.684, 9.382], [0.126, 0.5, 6.047], [1.202, 4.577, 5.528], [2.591, 0.856, 7.834], [4.437, 1.132, 17.75], [9.595, 8.329, 7.71], [6.825, 8.054, 5.971], [3.086, 9.411, 13.508], [2.78, 1.459, 6.333], [4.039, 2.217, 9.48], [8.992, 4.563, 5.726], [8.51, 7.402, 10.804], [10.44, 6.802, 5.736], [6.484, 1.539, 12.871], [10.389, 5.257, 6.209], [3.08, 5.786, 14.627], [3.793, 6.082, 8.345], [10.445, 2.848, 12.182], [9.723, 3.693, 9.804], [6.889, 0.546, 11.677], [3.939, 5.173, 5.233], [8.042, 10.459, 7.723], [7.034, 8.044, 7.6], [0.086, 0.824, 7.66], [4.993, 6.322, 7.302], [9.786, 8.22, 6.095], [7.77, 4.099, 6.716], [8.424, 8.811, 9.878], [9.235, 4.966, 8.936], [4.782, 0.742, 9.417], [6.305, 4.276, 6.058], [5.329, 0.082, 6.339], [0.45, 3.067, 10.704], [7.97, 1.132, 6.612], [10.423, 5.112, 7.844], [2.439, 8.214, 11.267], [7.347, 1.064, 18.618], [9.824, 3.184, 20.057], [5.736, 6.741, 23.551], [10.054, 6.833, 19.836], [9.852, 1.63, 17.826], [4.492, 3.22, 20.014], [7.656, 8.811, 18.742], [4.676, 5.39, 14.704], [8.498, 1.49, 21.788], [1.778, 8.486, 23.177], [4.364, -0.262, 22.078], [6.586, 3.407, 18.626], [9.612, 3.24, 22.078], [3.434, 9.788, 18.167], [5.776, 4.984, 21.595], [4.506, 5.315, 17.719], [9.017, 4.581, 17.964], [4.873, 8.232, 17.728], [8.177, 6.736, 23.603], [2.926, -0.263, 23.602], [3.249, 4.988, 21.789], [3.976, 1.867, 14.756], [0.485, 6.739, 23.549], [4.807, 10.121, 19.841], [5.736, 3.237, 23.552], [0.528, 8.486, 21.592], [2.926, 3.237, 23.605], [1.777, 4.987, 23.177], [8.177, -0.263, 23.601], [7.03, 8.486, 23.178], [0.558, 8.724, 15.205], [1.778, 1.485, 23.177], [2.238, 8.07, 18.542], [0.526, 4.988, 21.591], [1.869, 0.039, 19.261], [0.64, 8.701, 19.564], [4.547, 6.725, 20.045], [3.249, 1.489, 21.788], [8.5, 8.487, 21.788], [8.497, 4.988, 21.787], [5.523, 4.964, 19.429], [9.831, -0.188, 19.847], [6.318, 2.782, 15.926], [0.921, 1.586, 15.136], [8.177, 3.239, 23.605], [5.776, 1.479, 21.595], [1.678, 10.359, 14.64], [0.526, 1.478, 21.593], [8.026, 2.813, 17.264], [9.007, 3.512, 15.496], [7.029, 1.486, 23.179], [5.936, 8.15, 19.502], [9.34, 8.433, 14.136], [1.37, 7.644, 16.72], [5.612, 1.633, 19.395], [0.569, 1.714, 19.392], [4.363, 3.238, 22.081], [8.76, -0.24, 17.922], [2.926, 6.737, 23.602], [5.777, 8.485, 21.595], [0.653, 5.963, 17.461], [9.614, -0.262, 22.076], [7.029, 4.987, 23.179], [3.249, 8.487, 21.788], [0.486, 3.239, 23.547], [4.364, 6.739, 22.078], [5.736, -0.262, 23.551], [0.485, -0.262, 23.549], [6.954, 6.39, 19.204], [0.081, 4.885, 19.167], [6.723, 6.321, 16.434], [9.614, 6.738, 22.076], [8.158, 0.925, 16.221], [2.604, 6.698, 13.358], [0.714, 3.454, 16.122], [7.734, 5.476, 14.691], [10.199, 10.051, 11.224], [8.55, 6.938, 17.64], [9.393, 6.726, 15.213], [7.37, 3.986, 13.247], [7.262, 7.576, 13.723], [5.266, 3.305, 13.496], [8.708, 2.279, 13.455], [0.273, 10.006, 13.162], [1.321, 3.356, 18.451], [4.936, 6.568, 16.617], [2.529, 9.727, 16.432], [10.243, 8.664, 17.767], [2.043, 4.636, 14.94], [8.213, 8.965, 16.147], [3.095, 6.918, 15.873], [8.27, 10.221, 13.97], [5.104, 1.429, 15.975]]}, "run_times": ["melt and quench of 2 cells with the learned potential PET-MAD, 64 runs (165 atoms): 2,120 to 9,281 s each on 4 vCPUs (AMD EPYC, Intel Xeon).", "r²SCAN relaxation, 128 runs (165 atoms): 113 to 1,138 s each on 16 vCPUs (AMD EPYC, Intel Xeon).", "HSE06 single point, 4 runs (165 atoms): 720 to 931 s each on 16 vCPUs (Intel Xeon)."]}